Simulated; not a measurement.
{"formula": "Ba3SrMg2Si4O14", "space_group": "Cm", "property": "electric field gradients and quadrupole couplings", "method": {"name": "r²SCAN", "program": "dft", "known_error": "In our tests on 74 crystals, 83 quadrupole couplings of various elements lay typically 10% from the measured ones, and within 25% four times in five, though small ones can be far off."}, "notes": ["The gradients are for atoms at rest. Vzz is the tensor's principal value of largest size. A coupling is the size of eQVzz/h, for the isotope's tabulated quadrupole moment Q (Stone, IAEA, INDC(NDS)-0833, 2021). A site's number counts its element's sites in the structure's order.", "The remaining notes are on the crystal's structure and ground state.", "The gap in r²SCAN is typically 20 to 30% too narrow, by our tests."], "structure": {"cell": {"a": 11.496, "b": 11.617, "c": 5.345, "beta": 90.53}, "sites": [["Ba", "2a", 0, 0, 0], ["Ba", "4b", 0.1613, 0.3345, 0.9776], ["Sr", "2a", 0.3289, 0, 0.9949], ["Mg", "4b", 0.413, 0.2492, 0.4835], ["Si", "2a", 0.5185, 0, 0.4359], ["Si", "2a", 0.7974, 0, 0.4444], ["Si", "4b", 0.1694, 0.1354, 0.5338], ["O", "2a", 0.1695, 0, 0.6394], ["O", "2a", 0.5114, 0, 0.7358], ["O", "2a", 0.6583, 0, 0.3515], ["O", "2a", 0.8015, 0, 0.7447], ["O", "4b", 0.0522, 0.191, 0.6547], ["O", "4b", 0.173, 0.1354, 0.2332], ["O", "4b", 0.2819, 0.191, 0.6767], ["O", "4b", 0.3521, 0.3863, 0.3103], ["O", "4b", 0.4649, 0.1132, 0.2949]], "relaxed_in": "r²SCAN", "starting_structure": "a calculated one from the Materials Project"}, "values": {"sites": {"Ba1": {"Vzz_1e21_V_per_m2": -10.7, "asymmetry": 0.79, "isotope": "137Ba", "quadrupole_coupling_size_MHz": 61.0, "highest_NQR_line_MHz": 33.5}, "Ba2": {"Vzz_1e21_V_per_m2": -7.7, "asymmetry": 0.42, "isotope": "137Ba", "quadrupole_coupling_size_MHz": 43.9, "highest_NQR_line_MHz": 22.6}, "Sr": {"Vzz_1e21_V_per_m2": 3.83, "asymmetry": 0.72, "isotope": "87Sr", "quadrupole_coupling_size_MHz": 28.2, "highest_NQR_line_MHz": 4.5}, "Mg": {"Vzz_1e21_V_per_m2": 2.0, "asymmetry": 0.16, "Vzz_axis": "at 62° to its shortest bond (to O)", "isotope": "25Mg", "quadrupole_coupling_size_MHz": 9.62, "highest_NQR_line_MHz": 2.87}, "Si1": {"Vzz_1e21_V_per_m2": 3.59, "asymmetry": 0.67}, "Si2": {"Vzz_1e21_V_per_m2": 3.46, "asymmetry": 0.63}, "Si3": {"Vzz_1e21_V_per_m2": 3.45, "asymmetry": 0.61}, "O1": {"Vzz_1e21_V_per_m2": 6.94, "asymmetry": 0.4, "isotope": "17O", "quadrupole_coupling_size_MHz": 4.29, "highest_NQR_line_MHz": 1.25}, "O2": {"Vzz_1e21_V_per_m2": 4.03, "asymmetry": 0.13, "isotope": "17O", "quadrupole_coupling_size_MHz": 2.5, "highest_NQR_line_MHz": 0.747}, "O3": {"Vzz_1e21_V_per_m2": 7.53, "asymmetry": 0.22, "isotope": "17O", "quadrupole_coupling_size_MHz": 4.66, "highest_NQR_line_MHz": 1.38}, "O4": {"Vzz_1e21_V_per_m2": 4.06, "asymmetry": 0.17, "isotope": "17O", "quadrupole_coupling_size_MHz": 2.52, "highest_NQR_line_MHz": 0.75}, "O5": {"Vzz_1e21_V_per_m2": 4.79, "asymmetry": 0.28, "isotope": "17O", "quadrupole_coupling_size_MHz": 2.97, "highest_NQR_line_MHz": 0.876}, "O6": {"Vzz_1e21_V_per_m2": 4.19, "asymmetry": 0.16, "isotope": "17O", "quadrupole_coupling_size_MHz": 2.59, "highest_NQR_line_MHz": 0.774}, "O7": {"Vzz_1e21_V_per_m2": 4.71, "asymmetry": 0.3, "isotope": "17O", "quadrupole_coupling_size_MHz": 2.92, "highest_NQR_line_MHz": 0.859}, "O8": {"Vzz_1e21_V_per_m2": 4.89, "asymmetry": 0.16, "isotope": "17O", "quadrupole_coupling_size_MHz": 3.02, "highest_NQR_line_MHz": 0.903}, "O9": {"Vzz_1e21_V_per_m2": 4.76, "asymmetry": 0.13, "isotope": "17O", "quadrupole_coupling_size_MHz": 2.95, "highest_NQR_line_MHz": 0.882}}}, "ground_state": {"method": "r²SCAN", "program": "dft", "energy_above_hull_meV_per_atom": 1, "magnetic_order": "none"}, "run_times": {"this_property": ["r²SCAN single point with electric field gradients (24 atoms, 135 k-points): 20 s on 16 vCPUs (AMD EPYC)."]}}